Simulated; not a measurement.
{"formula": "V3Ru4Ga", "space_group": "Pmmm", "property": "electric field gradients and quadrupole couplings", "method": {"name": "r²SCAN", "program": "dft", "known_error": "In our tests on 74 crystals, none a known magnet or with a U, 83 quadrupole couplings lay typically 10% from the measured ones, but small ones can be far off, and in four salts with nearly degenerate d orbitals Fe's Mössbauer splittings were mostly 1.6 to 3 times too large."}, "notes": ["The gradients are for atoms at rest. Vzz is the tensor's principal value of largest size. A coupling is the size of eQVzz/h, for the isotope's tabulated quadrupole moment Q (Stone, IAEA, INDC(NDS)-0833, 2021). A site's number counts its element's sites in the structure's order.", "The gradients are those of the magnetic state, whose order, uneven filling of the orbitals or slight distortion can give a site a gradient or an asymmetry that the structure's symmetry forbids. Where it makes a site's atoms differ, the largest is given. An NQR line leaves out the hyperfine field of that order, which would split it.", "The remaining notes are on the crystal's structure and ground state.", "r²SCAN can give a metal moments that are too large, or that the real one lacks, and can choose the wrong order."], "caution": "Some of these results are doubtful; see the notes after them.", "structure": {"cell": {"a": 3, "b": 4.212, "c": 8.469}, "sites": [["V", "1a", 0, 0, 0], ["V", "2r", 0, 0.5, 0.252], ["Ru", "1f", 0.5, 0.5, 0], ["Ru", "1h", 0.5, 0.5, 0.5], ["Ru", "2s", 0.5, 0, 0.2455], ["Ga", "1c", 0, 0, 0.5]], "relaxed_in": "r²SCAN", "starting_structure": "a calculated one from the Alexandria database"}, "values": {"sites": {"V1": {"Vzz_1e21_V_per_m2": -0.33, "asymmetry": 0.37, "isotope": "51V", "quadrupole_coupling_size_MHz": 0.409, "highest_NQR_line_MHz": 0.086}, "V2": {"Vzz_1e21_V_per_m2": -0.46, "asymmetry": 0.7, "isotope": "51V", "quadrupole_coupling_size_MHz": 0.574, "highest_NQR_line_MHz": 0.117}, "Ru1": {"Vzz_1e21_V_per_m2": 1.22, "asymmetry": 0.62, "isotope": "101Ru", "quadrupole_coupling_size_MHz": 13.5, "highest_NQR_line_MHz": 3.81}, "Ru2": {"Vzz_1e21_V_per_m2": 3.2, "asymmetry": 0.4, "isotope": "101Ru", "quadrupole_coupling_size_MHz": 35.6, "highest_NQR_line_MHz": 10.4}, "Ru3": {"Vzz_1e21_V_per_m2": 0.85, "asymmetry": 0.12, "isotope": "101Ru", "quadrupole_coupling_size_MHz": 9.46, "highest_NQR_line_MHz": 2.83}, "Ga": {"Vzz_1e21_V_per_m2": -3.0, "asymmetry": 0.96, "Vzz_axis": "along b", "isotope": "69Ga", "quadrupole_coupling_size_MHz": 12.4, "highest_NQR_line_MHz": 7.08}}}, "ground_state": {"method": "r²SCAN", "program": "dft", "energy_above_hull_meV_per_atom": 42, "magnetic_order": "ferromagnetic"}, "notes_on_the_results": {"notes": ["By Löwdin's projections, Ga's p orbital along the axis of Vzz holds 0.88 electrons, and the two across it 0.81 each on average. These counts move charge from anions to cations, so they compare only between sites with like neighbours, and to about 0.03 electron. In our tests an imbalance of under 0.2 electron followed the gradient poorly.", "At V1, V2, Ru1, Ru2 and Ru3, a coarser mesh of k-points may change the gradient by up to a quarter, or by 0.04 × 10²¹ V/m² where it is small.", "Where the asymmetry is near 1, Vzz's sign and axis say little."]}, "run_times": {"this_property": ["r²SCAN single point with electric field gradients, 2 runs (8 atoms, spin-polarised): 47 s (1,728 k-points) and 90 s (3,640 k-points) on 16 vCPUs (AMD EPYC).", "r²SCAN single point (8 atoms, 768 k-points, spin-polarised): 31 s on 16 vCPUs (AMD EPYC).", "Together these used 45 vCPU-minutes."]}}